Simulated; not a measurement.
{"formula": "KLiBiCl5", "space_group": "C2/c", "property": "orbital make-up of the electronic states", "method": {"name": "r²SCAN+rVV10, with Löwdin's projections of the states", "program": "our DFT code", "known_error": "In our tests on 61 crystals, our DFT code and VASP agreed within 0.05 eV on a centre and 1 point on a share nine times in ten, but another choice of orbitals often changes a share by 10 to 60% of itself, and typically moves a centre by 0.1 eV, or by 0.3 for an early metal's d and 0.7 for a metal's p."}, "notes": ["Our DFT code projects the states on free atoms' orbitals, made orthogonal by Löwdin's method, and our own script averages over energy, so counts and shares are approximate.", "A shell's centre is the mean energy of the middle 80% of its filled states, over all its element's atoms, and its marks are the means around their 10% and 90% points. Its count includes its share of the bonds, so a formally empty shell has one too.", "Energies are from the valence-band top, and states are counted down to −17 eV. A shell may have gaps between its marks, so its centre is a mean and needn't be a level. Weight in a distant band can pull a mark far out, and the centre too.", "The shares of the highest filled and the lowest empty state are means over any states that are degenerate with them. Those within 0.3 eV can differ, since a flatter band nearby can outweigh that state.", "The rest of the states lies in shells that aren't named, such as most elements' outer s, or in no orbital, as between the atoms. Most metals' empty p shells aren't projected on, so their neighbours' counts and shares take in part of that weight.", "These states are calculated without spin–orbit coupling, which would split Bi 6p.", "The remaining notes are on the crystal's structure and ground state.", "Without spin–orbit coupling, the gap in r²SCAN+rVV10 of a compound of Pb, Bi or Po can be far wider than the real one, as it is in PbTe and Bi₂Te₃.", "With spin–orbit coupling a gap in r²SCAN+rVV10 is usually too narrow, so it needn't be nearer the real one than the gap without."], "structure": {"cell": {"a": 8.552, "b": 11.908, "c": 9.695, "beta": 111.55}, "sites": [["K", "4e", 0, 0.3636, 0.25], ["Li", "4e", 0, 0.6884, 0.25], ["Bi", "4a", 0, 0, 0], ["Cl", "4e", 0, 0.1016, 0.25], ["Cl", "8f", 0.1268, 0.1999, 0.6234], ["Cl", "8f", 0.1801, 0.4297, 0.9453]], "relaxed_in": "r²SCAN+rVV10", "starting_structure": "a calculated one from the Alexandria database"}, "values": {"filled_shells": {"K 3p": {"electrons_per_atom": 6.0, "centre_eV": -11.59, "lower_mark_eV": -11.7, "upper_mark_eV": -11.5}, "Bi 6s": {"electrons_per_atom": 2.0, "centre_eV": -8.82, "lower_mark_eV": -12.9, "upper_mark_eV": -1.2}, "Bi 6p": {"electrons_per_atom": 1.8, "centre_eV": null, "lower_mark_eV": null, "upper_mark_eV": -2.7}, "Cl 3p": {"electrons_per_atom": 5.6, "centre_eV": -1.6, "lower_mark_eV": -3.2, "upper_mark_eV": -0.7}}, "shares_within_0.3_eV_of_the_valence_band_top_percent": {"Cl 3p": 85, "Bi 6s": 14, "the rest": 1}, "shares_within_0.3_eV_of_the_conduction_band_bottom_percent": {"Bi 6p": 68, "Cl 3p": 18, "the rest": 13}, "shares_of_the_highest_filled_state_percent": {"Cl 3p": 84, "Bi 6s": 15, "the rest": 1}, "shares_of_the_lowest_empty_state_percent": {"Bi 6p": 68, "Cl 3p": 17, "the rest": 14}}, "ground_state": {"method": "r²SCAN+rVV10", "program": "our DFT code", "energy_above_hull_meV_per_atom": 42, "magnetic_order": "none"}, "notes_on_the_results": {"notes": ["Part of Bi 6p lies far down, among the s bands, which pull its lower mark down to −14.0 eV, and can pull its centre too, which comes out at −4.65 eV, so neither is given as a value.", "The highest energy at which K 3p holds most of the states is −11.52 eV, and the next band begins 1.85 eV above that."]}, "run_times": {"this_property": ["Our DFT code, r²SCAN+rVV10 single point with density of states (16 atoms, 48 k-points, 486-point k-mesh for the density of states): 45 s on 16 vCPUs (Intel Xeon)."]}}